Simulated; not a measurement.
{"formula": "CdAlAsSe", "space_group": "R3m", "property": "point defect", "of": {"defect": "Mg on Al's site"}, "method": {"name": "HSE06 supercell at one k-point, with the atoms held where r²SCAN+rVV10 left them after a search in PBEsol, and corrected for its size", "program": "VASP 6.6.1, with our DFT code for the band gap and the permittivities, and pydefect 0.10.1 for the correction", "known_error": "Only two deep acceptors' levels were checked, which were 0.06 and 0.13 eV deeper than measured."}, "notes": ["Charges from +1 to −1 were calculated, in a supercell of 48 atoms whose images lie 11.0 Å apart. There, at one mean-value k-point, away from Γ, VASP relaxed six defect structures with PBEsol, and then, with r²SCAN+rVV10, the best at each charge that the defect held. A relaxation stops, often at its first step in the second functional, once it is predicted to gain under 4 meV more in the first or 8 meV in the second, and that gain is counted. One that runs out of steps may have up to 50 meV left. The size correction (after Kumagai and Oba) uses a static permittivity of 10.0 to 10.5 by axis.", "Only the nearest neighbours are listed, so longer bonds may be left out.", "A shallow level's depth isn't the hybrid's own, since the model takes its mass and permittivity from the study in r²SCAN.", "The remaining notes are on the crystal's structure and ground state.", "The gap in r²SCAN+rVV10 is typically 20 to 30% too narrow, by our tests."], "caution": "Some of these results are doubtful; see the notes after them.", "values": {"host_band_gap_eV": 2.01, "stable_charges": [0, -1], "transition_levels": [{"charges": "0/-1", "above_valence_band_eV": 0.07, "below_conduction_band_eV": 1.93, "kind": "shallow acceptor"}]}, "structure": {"cell": {"a": 4.104, "c": 20.663}, "sites": [["Cd", "3a", 0, 0, 0], ["Al", "3a", 0, 0, 0.4935], ["As", "3a", 0, 0, 0.1254], ["Se", "3a", 0, 0, 0.6105]], "relaxed_in": "r²SCAN+rVV10", "starting_structure": "a calculated one, made by putting other elements into a structure from the Materials Project or the Crystallography Open Database and relaxing it with the learned potential PET-OMat"}, "ground_state": {"method": "r²SCAN+rVV10", "program": "our DFT code", "energy_above_hull_meV_per_atom": 11, "magnetic_order": "none"}, "notes_on_the_results": {"notes": ["VASP then ran HSE06 on two of the defect's structures and on the perfect cell, with the atoms held. Those are the states that were stable in r²SCAN or might become so, and the hybrid hasn't tested any other charge. The valence-band top is the perfect cell's highest level, moved by r²SCAN's step from its k-point to the true top, and the gap of 2.0 eV is HSE06's by our DFT code.", "As the Fermi level rises through the gap, the defect's charge goes from 0 to −1. (0/−1) is shallow: no deeper state of its hole was found, and a hydrogen-like model with a calculated band mass of 0.54 free-electron masses binds it by roughly 0.071 eV. No positive state was found to be stable in the gap.", "Counting from the valence-band top, the study from r²SCAN+rVV10's energies, in the same gap, has (0/−1) shallow, about 0.071 eV from the valence-band top by a hydrogen-like model.", "At a charge of −1, it has 1 Se at 2.52 Å and 3 As at 2.57 Å, where Al had 1 Se at 2.42 Å and 3 As at 2.48 Å.", "In HSE06 some of the charge is in a band at a charge of 0, so that state is left out.", "These further numbers aren't settled. A state at a charge of 0 isn't counted, since some of the charge is in a band. If it is counted, then by HSE06's own states, at 0 and −1, (0/−1) lies 0.20 eV above the valence-band top. The energy of so spread a hole depends on the cell. At its one k-point, the perfect crystal's highest filled level lies 0.19 eV below the valence-band top, and the hole gains up to 0.11 eV by exchange with itself."]}, "run_times": {"this_property": ["Our DFT code, r²SCAN single point, 2 runs (4 atoms): 6 s (108 k-points) and 7 s (400 k-points) on 4 vCPUs (Intel Xeon 6975P-C).", "Our DFT code, r²SCAN single point with band energies, 3 runs (4 atoms): from 4 s (108 k-points, bands at 3 k-points) to 10 s (108 k-points, bands at 68 k-points) on 4 vCPUs, summing to 21 s.", "Our DFT code, HSE06 single point (4 atoms, 108 k-points): 13 s on 16 vCPUs (AMD EPYC).", "Our DFT code, r²SCAN DFPT Γ-point phonons, permittivity and Born charges with their ground state (4 atoms, 196 k-points, 9×9×9 k-mesh for the density and further k-points of its own for the field's response): 78 s on 4 vCPUs (AMD EPYC).", "pydefect, finite-size charge corrections, 6 runs: 2 s each on 4 vCPUs, summing to 12 s.", "Its runs, timed or not, include those on the perfect crystal, and the semilocal search for the defect's structures."]}}